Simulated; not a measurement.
{"formula": "Mn3Sn2Ge", "space_group": "P6/mmm", "property": "magnetic moments under pressure", "method": {"name": "r²SCAN, from cells of slightly less and more volume with the shape and atoms relaxed, at 0 K", "program": "dft", "known_error": "In our tests of r²SCAN on three strongly magnetic metals, the net moment's fall with pressure was within 12% of the measured one in two of them, but three times too small in YFe₂, and in 29 crystals whose d ln m/d ln V was 1 or more, another meta-GGA found no magnetic order in half, and typically differed by a factor of two in the rest."}, "notes": ["r²SCAN can give V, Cr or Mn moments that are too large, or that the real metal lacks, and may then make it far too soft. In one test, on ten metals in which a third or more of the atoms were of those elements and had at least 1 μB, three bulk moduli were 24 to 43% below the measured ones, and the rest within 18%.", "The values leave out spin–orbit coupling.", "The remaining notes are on the crystal's structure and ground state.", "r²SCAN puts grey tin, the reference for Sn, about 0.1 eV per atom too far below white tin, the metal (against the real difference in Mehl et al., arXiv:2010.07168). So a metal's formation energy can be about 0.1 eV too high for each Sn atom, as our fit to measured intermetallics also finds, with a wide scatter. That changes its energy above the hull only where elemental Sn is a competing phase.", "r²SCAN can give a metal moments that are too large, or that the real one lacks, and can choose the wrong order."], "structure": {"cell": {"a": 5.199, "c": 4.619}, "sites": [["Mn", "3f", 0.5, 0, 0], ["Sn", "2d", "1/3", "2/3", 0.5], ["Ge", "1a", 0, 0, 0]], "relaxed_in": "r²SCAN", "starting_structure": "a calculated one from the Open Quantum Materials Database"}, "values": {"log_moment_slope_with_log_volume": 0.93, "hydrostatic_bulk_modulus_GPa": 96.3}, "ground_state": {"method": "r²SCAN", "program": "dft", "energy_above_hull_meV_per_atom": 91, "magnetic_order": "ferromagnetic"}, "notes_on_the_results": {"notes": ["With 2% less and more volume (steps of 0.02 in ln V), and the shape and atoms relaxed, in the same magnetic order, the pressure changes by +2.06 and −1.79 GPa, which is a bulk modulus of 96.3 GPa. Each 1% of volume changes a by 0.28% and c by 0.44%.", "The integral of the spin density's size, which is 1.59 μB per atom, changes by −1.79% when squeezed and by +1.93% when stretched, so d ln m/d ln V is 0.93. The net moment changes by −0.088 and +0.104 μB per formula unit."]}, "run_times": {"this_property": ["r²SCAN relaxation in a fixed cell, 5 runs (6 atoms, 1,100 k-points, spin-polarised, 1 step): 7 to 11 s each on 16 vCPUs (AMD EPYC), summing to 48 s."]}}